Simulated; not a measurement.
{"formula": "SrLaPd4", "space_group": "F-43m", "property": "relaxed structure and formation energy", "method": {"name": "r²SCAN", "program": "dft", "known_error": "On alloys and other crystals with few anions or none in our tests, it missed measured formation enthalpies by 0.05 eV per atom and volumes by 1.5% on average. Its competing phases and elements may have used any of our builds. Put on one zero, their energies agreed within 0.13 meV per atom in nine of ten, but about one magnetic run in fifty ended in another state."}, "notes": ["A learned potential took the relaxation's first steps, and DFT finished it. No distortion of lower symmetry was looked for, except any that an order of spins or orbitals brings, so the crystal may be unstable against one.", "The hull is built from a list of measured and predicted phases of these elements, in the same method. Most of those were relaxed by a learned potential and then loosely by DFT, which in a few left the potential's cell as it was.", "In our tests the cohesive energies of 22 transition metals missed by 0.4 eV per atom on average, and a compound carries its elements' errors in proportion.", "The states at the Fermi level are averaged over about 0.1 eV.", "Our list of phases has no other structure of this formula, so none was compared."], "values": {"formation_energy_eV_per_atom": -0.737, "energy_above_hull_meV_per_atom": 24, "cohesive_energy_eV_per_atom": 4.42, "band_gap_eV": 0.0, "states_at_fermi_level_per_eV_per_atom": 0.66, "unenhanced_sommerfeld_coefficient_mJ_per_K2_per_mol_of_atoms": 1.56, "density_g_per_cm3": 9.0, "volume_Å3_per_atom": 20.06, "magnetic_order": "none", "dimensions_of_bonding": 3, "is_polar": false, "nearest_neighbours_Å": {"Pd–Pd": 2.77, "La–Pd": 3.25, "Sr–Pd": 3.25}, "neighbours": {"Sr": "12 Pd at 3.25 Å and 4 La at 3.39 Å", "La": "12 Pd at 3.25 Å and 4 Sr at 3.39 Å", "Pd": "6 Pd at 2.77 Å, 3 La at 3.25 Å and 3 Sr at 3.25 Å [icosahedron]"}, "lowest_mixture_of_other_formulas": [{"formula": "SrPd2", "space_group": "Fd-3m", "share_of_atoms": 0.5, "formation_energy_eV_per_atom": -0.661, "structure_is_from": "the Materials Project"}, {"formula": "La3Pd5", "space_group": "Fdd2", "share_of_atoms": 0.333, "formation_energy_eV_per_atom": -0.879, "structure_is_by_analogy": true}, {"formula": "LaPd3", "space_group": "Pm-3m", "share_of_atoms": 0.167, "formation_energy_eV_per_atom": -0.82, "structure_is_from": "the Materials Project"}], "energy_above_that_mixture_meV_per_atom": 24}, "structure": {"cell": {"a": 7.838}, "sites": [["Sr", "4a", 0, 0, 0], ["La", "4c", 0.25, 0.25, 0.25], ["Pd", "16e", 0.625, 0.625, 0.625]], "relaxed_in": "r²SCAN", "before_relaxation": {"source": "a calculated one from the Alexandria database", "space_group": "F-43m", "cell": {"a": 7.898}, "sites": [["Sr", "4a", 0, 0, 0], ["La", "4c", 0.25, 0.25, 0.25], ["Pd", "16e", 0.625, 0.625, 0.625]]}}, "notes_on_the_results": {"notes": ["The formation energy is relative to fcc Sr (ferromagnetic in r²SCAN, unlike the real metal; the moments lower that metal by about 8 meV per Sr atom), double hcp La and fcc Pd (ferromagnetic in r²SCAN, unlike the real metal; the moments lower that metal by about 10 meV per Pd atom).", "The relaxed crystal is itself among the listed phases, one from Alexandria.", "No lower state came from starting with parallel or opposed spins."]}, "run_times": {"relaxation_and_ground_state": ["The learned potential PET-MAD, first guess at the structure, which DFT may not use (6 atoms): 17 s on 4 vCPUs (AMD EPYC).", "r²SCAN single point, 9 runs: from 5 s (6 atoms, 432 k-points, light settings) to 29 s (12 atoms, 216 k-points, spin-polarised, light settings) on 4 vCPUs (AMD EPYC), summing to 90 s.", "r²SCAN single point (12 atoms, 256 k-points, spin-polarised, light settings): 14 s on 16 vCPUs (AMD EPYC).", "r²SCAN relaxation (6 atoms, 7×7×7 k-mesh, 4 steps): 8 s on 4 vCPUs (AMD EPYC).", "r²SCAN single point with band energies (6 atoms, 7×7×7 k-mesh, bands at 72 k-points): 13 s on 4 vCPUs (AMD EPYC).", "Together these used 12 vCPU-minutes."]}}